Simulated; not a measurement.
{"formula": "YFePdGe2", "space_group": "I-4m2", "property": "magnetocrystalline anisotropy and orbital moments", "method": {"name": "r²SCAN with spin–orbit coupling, in the projected form, by second variation, summed by tetrahedra", "program": "dft", "known_error": "On 20 ferromagnetic metals in our tests, given their measured structures and orders, it had the measured easy direction for 16 and the anisotropy constant within a factor of two for 10, but another order can reverse its sign. r²SCAN has no unique form for spins that can tilt. On 60 random magnets with small cells, in the DFT code but with smearing, older PAW data and coarser k-meshes, the spin–orbit part in its multicollinear form, which we trust less, differed from the projected form's by a median of 21%, and had the other sign for 6. In the projected form, second variation came within 10% of self-consistent runs for 56 of the 58 of those that had both."}, "notes": ["In the calculated order, spins are opposed in all of the Fe–Fe pairs at 4.12 Å and in none at 5.82 Å. The real crystal's pattern can be another.", "The anisotropy is for 0 K, and includes the dipolar energy. We haven't tested the orbital moments against measurements.", "The remaining notes are on the crystal's structure and ground state.", "r²SCAN puts the magnetic metals Cr, Fe and Co too low in energy beside many of their compounds, so one that has been made can seem unstable, most of all where that element is among its competing phases.", "r²SCAN can give a metal moments that are too large, or that the real one lacks, and can choose the wrong order."], "caution": "The crystal's structure or ground state is in some doubt; see the notes after the results.", "structure": {"cell": {"a": 4.116, "c": 10.39}, "sites": [["Y", "2a", 0, 0, 0], ["Fe", "2c", 0, 0.5, 0.25], ["Pd", "2d", 0, 0.5, 0.75], ["Ge", "4e", 0, 0, 0.3814]], "relaxed_in": "r²SCAN", "starting_structure": "a calculated one from the Open Quantum Materials Database"}, "values": {"anisotropy_constant_MJ_per_m3": -1.17, "anisotropy_energy_meV_per_magnetic_atom": -0.64, "easy_plane_at_right_angles_to": "c", "direction_is_clear_of_the_k_point_error": true, "orbital_moments_μB": {"spins along c": {"Fe": 0.05}, "spins along [1 −1 0]": {"Fe": 0.076}}}, "ground_state": {"method": "r²SCAN", "program": "dft", "energy_above_hull_meV_per_atom": 36, "magnetic_order": "antiferromagnetic"}, "notes_on_the_results": {"notes": ["Spin–orbit coupling is added to the collinear state by second variation. In r²SCAN the spin moments within atomic spheres are Fe ±2.81 μB.", "The spins lie in the plane at right angles to c. Along c they cost 0.64 meV per magnetic atom more, so K = −1.17 MJ/m³, to within about 0.02 from the k-points and how they are summed. Within the plane, [1 −1 0] is easier than [110] by 0.09 meV per magnetic atom. The order has less symmetry than the crystal, and this is for the domain whose spins are reversed by the shortest step along [1 −1 1] and kept by that along [111].", "In meV per magnetic atom, the energy along [1 −1 0] less that along c is made of −0.65 from spin–orbit coupling in second variation with smearing, −0.01 from removing the smearing and +0.01 from the dipolar fields between the atoms (without a sample's shape). Half the change in each element's spin–orbit energy is Y −0.03, Fe −0.52, Pd −0.05, Ge −0.03. That splits what two elements cause together equally between them, and would add up to the first part if second order were exact.", "Orbital moments are means over a site's atoms, projected on orthogonalised (Löwdin) atomic orbitals, in second variation, and positive where parallel to the atom's spin.", "The dipolar part is summed over the spin density of the run without spin–orbit coupling. It leaves out each atom's field on itself, taking an atom to be all the points that lie nearest to it.", "In its projected form, r²SCAN sees the spin density only along the direction that is being tested, so a tilt of the spins away from that direction has no exchange field.", "The finest k-mesh has 2,400 points. The directions' energies are summed on it by tetrahedra, which have no smearing but converge more slowly with the k-mesh. The density, the spin and orbital moments and the elements' shares have a Gaussian smearing of 0.1 eV. The PAW data and the cutoff, of 561 eV, are the defaults of the DFT code.", "The remaining notes are on the crystal's structure and ground state.", "In its magnetic order, a distortion strains the crystal by up to 0.4%, which is averaged out in the structure that is given."]}, "run_times": {"this_property": ["r²SCAN single point (10 atoms, 300 k-points, spin-polarised): 69 s on 4 vCPUs (Intel Xeon).", "NumPy and SciPy, dipolar sum over the spin density: 8 s on 4 vCPUs (Intel Xeon).", "r²SCAN single point with force-theorem magnetic anisotropy, continued from the converged state (10 atoms, 300 k-points, 2,400-point k-mesh for the non-self-consistent bands, spin-polarised): 13 min on 4 vCPUs (Intel Xeon).", "Together these used 57 vCPU-minutes."]}}